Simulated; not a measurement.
{"formula": "Mg2HfIn", "space_group": "P4/mmm", "property": "Bader charges", "method": {"name": "r²SCAN, with Bader's analysis of the density", "program": "our DFT code", "known_error": "In our tests on over 100 crystals, our DFT code's and VASP's mean charges of an element differed by 0.01 e in the median, and by about 0.3 e at most, in perchlorates, where our DFT code's match a calculation with all the electrons."}, "notes": ["A Bader charge is not an oxidation state: in a salt it's usually smaller, and in an alloy it also counts how the atoms share the space.", "Our own script averages the atoms' charges, and gives any maximum of the density on a bond between two like atoms of a non-metal or metalloid to those atoms.", "Electrons between the atoms, as in an electride, count as an atom's unless the density has a maximum there.", "The values leave out spin–orbit coupling."], "structure": {"cell": {"a": 4.325, "c": 4.495}, "sites": [["Mg", "2e", 0, 0.5, 0.5], ["Hf", "1a", 0, 0, 0], ["In", "1c", 0.5, 0.5, 0]], "relaxed_in": "r²SCAN", "starting_structure": "a calculated one from the Alexandria database"}, "values": {"mean_charges_e": {"Mg": 1.4, "Hf": -0.64, "In": -2.16}, "mean_basin_volumes_Å3": {"Mg": 7.3, "Hf": 32.1, "In": 37.2}}, "ground_state": {"method": "r²SCAN", "program": "our DFT code", "energy_above_hull_meV_per_atom": 2, "magnetic_order": "none"}, "run_times": {"this_property": ["Our DFT code, r²SCAN single point with Bader charges (4 atoms, 2,420 k-points): 18 s on 4 vCPUs (AMD EPYC)."]}}